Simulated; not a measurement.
{"material": "amorphous As₅₀Te₅₀", "nominal_atomic_percent": {"As": 50.0, "Te": 50.0}, "how_its_cells_were_made": "A learned potential (a NEP) cooled 6 melts of about 100 atoms (starting temperature 1200 K) at 0.7 K/ps, under 0.3 GPa, and another, PET-MAD, annealed them. VASP, in r²SCAN+rVV10 without spin, then relaxed each glass's atoms and volume at 0 K. The melts were cooled under a load, which was chosen to bring six trial glasses near their measured densities. So fast a quench leaves more disorder than a real glass has, and the composition may really crystallise or unmix.", "cell": "Number 4 of 6. One cell's values scatter about the glass's.", "atoms_in_the_cell": {"As": 50, "Te": 50}, "structure": {"method": "A learned potential's quench, last relaxed in r²SCAN+rVV10 by our DFT code.", "cubic_cell_side_angstrom": 14.707, "positions_angstrom": {"As": [[8.33, 6.54, 8.45], [12.05, 13.46, 4.56], [0.28, 3.07, 7.43], [5.2, 7.38, 12.49], [5.03, 9.85, 12.13], [8.88, 0.15, 6.74], [1.92, 1.28, 10.55], [1.52, 0.01, 8.49], [7.0, 4.59, 13.65], [6.7, 1.28, 6.01], [4.96, 3.44, 12.88], [0.98, 3.46, 9.79], [8.05, 12.74, 7.79], [5.42, 10.36, 7.68], [7.34, 0.84, 14.52], [3.61, 4.03, 0.2], [7.25, 12.72, 10.13], [5.04, 1.1, 13.73], [0.76, 12.31, 4.8], [12.28, 12.06, 13.43], [9.96, 12.48, 12.56], [7.04, 7.06, 6.36], [8.36, 7.34, 13.75], [12.12, 12.13, 1.2], [2.96, 7.09, 11.33], [8.96, 3.92, 4.56], [6.89, 3.74, 5.92], [4.27, 7.56, 0.08], [8.1, 3.09, 0.53], [14.68, 11.65, 10.39], [10.57, 6.13, 7.4], [13.51, 8.55, 8.05], [2.04, 12.39, 9.31], [2.75, 9.59, 11.22], [3.57, 10.25, 3.07], [9.75, 12.66, 1.22], [3.62, 9.95, 0.42], [9.82, 6.77, 11.78], [3.83, 1.7, 1.13], [11.94, 6.23, 13.05], [11.24, 9.08, 1.37], [14.58, 9.99, 4.5], [0.82, 6.24, 3.54], [5.76, 11.55, 2.78], [1.27, 3.81, 2.86], [13.18, 13.66, 10.45], [9.03, 10.27, 1.39], [1.71, 9.87, 13.47], [2.21, 1.96, 6.18], [13.53, 5.89, 11.16]], "Te": [[1.17, 12.38, 13.2], [13.64, 0.12, 8.18], [14.04, 7.08, 1.59], [10.61, 12.22, 8.27], [4.33, 7.83, 3.78], [14.13, 2.53, 4.11], [5.12, 12.12, 0.3], [6.22, 3.48, 2.36], [3.22, 11.57, 5.65], [0.83, 5.62, 7.18], [14.46, 0.69, 11.93], [12.65, 3.38, 1.25], [1.29, 3.57, 13.69], [6.69, 9.96, 10.0], [7.31, 4.15, 8.51], [8.39, 9.97, 13.59], [1.27, 12.83, 2.32], [7.16, 0.99, 3.38], [0.43, 9.71, 1.92], [4.83, 13.52, 4.3], [13.89, 11.16, 7.85], [13.58, 6.16, 5.25], [3.3, 4.6, 9.28], [14.07, 8.43, 10.63], [9.53, 13.12, 3.86], [5.21, 13.89, 9.15], [6.29, 7.44, 1.73], [4.18, 2.33, 7.9], [1.48, 0.9, 0.28], [12.07, 10.84, 4.49], [10.77, 1.49, 1.97], [11.77, 4.82, 9.39], [3.42, 13.13, 11.45], [8.93, 6.6, 4.57], [10.88, 8.7, 7.83], [11.9, 3.63, 13.26], [4.12, 8.13, 8.1], [12.3, 9.4, 13.63], [13.08, 14.49, 2.16], [10.19, 1.71, 8.38], [10.53, 0.2, 11.66], [3.28, 3.79, 4.59], [7.86, 0.92, 11.95], [10.03, 6.79, 1.03], [2.19, 8.44, 6.14], [10.4, 10.74, 10.56], [8.71, 4.38, 11.63], [7.48, 9.64, 6.2], [1.27, 6.5, 13.24], [10.96, 2.9, 5.98]]}}, "density": {"method": "The volume that VASP's r²SCAN+rVV10 gave after the learned potential's quench.", "known_error": "It was about 4% under the measured density in 32 chalcogenide glasses and films.", "g_per_cm3": 5.29}, "thermal_conductivity": {"method": "Calculated by the harmonic theory of Allen and Feldman, in r²SCAN+rVV10 without spin, by our plane-wave PAW DFT code. That relaxed the cell's atoms again at its volume, to 0.003 eV/Å, and found its force constants by perturbation theory, at 300 eV and Γ. They were interpolated to 4×4×4 wavevectors. The long-ranged forces of the Born charges are left out in this cell, where the filled and empty levels at that k-point, which may be a defect's, lie within 0.5 eV, and the levels there are smeared by 0.05 eV. A mode's diffusivity sums its couplings to the others by the heat flux, and we gave that sum's delta function a Gaussian's standard deviation of 0.32 meV, which is four spacings of the lower half of the modes. The modes have Bose–Einstein statistics, and the structure is frozen at every temperature. Anharmonicity, the long free paths of sound waves, any electrons' heat and a film's interfaces are left out.", "known_error": "It usually reads low, and it failed its check on changes. For about 35 chalcogenide glasses and films at room temperature, it gave a median of about 0.75 of the measured value, and 0.6 to 1.15 for eight in ten. Most bulk selenides read about 0.7, as did Ge₂Sb₂Te₅, the best-measured film, while one laboratory's films and two Te-rich glasses mostly read high. It followed the changes among bulk Ge–Ga–Se glasses, but among like tellurides it did worse than assuming none. Other temperatures are unchecked, and many such glasses soften or crystallise below 600 K.", "at_300_k_w_per_m_k": 0.127, "along_x_y_and_z_at_300_k_w_per_m_k": [0.118, 0.141, 0.121], "by_temperature_w_per_m_k": {"100 K": 0.118, "150 K": 0.123, "200 K": 0.125, "250 K": 0.126, "300 K": 0.127, "400 K": 0.127, "500 K": 0.127, "600 K": 0.127}}, "run_times": ["r²SCAN+rVV10 relaxation, perturbation theory and Allen–Feldman sums in our DFT code (100 atoms): 1,080 s on 16 vCPUs (AMD EPYC)."]}